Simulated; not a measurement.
{"formula": "C12H23PSe", "space_group": "P-1", "property": "effective masses", "method": {"name": "r²SCAN+rVV10 without spin–orbit coupling or phonons, as the bare bands' conductivity masses, averaged over each edge's carriers at 300 K", "program": "The DFT code and BoltzTraP2 26.3.1"}, "notes": ["A carrier's mass is the harmonic mean over directions.", "The distance to the next band is the least at one k-point, among the states within 0.1 eV of the edge.", "Values are capped at 50 mₑ. A heavier mass is only rough, and the interpolation's noise can make it far too light.", "Coordinates of k are in the reciprocal axes of the conventional cell.", "The remaining notes are on the crystal's structure and ground state.", "In a crystal of molecules, the gap in r²SCAN+rVV10 was typically 35 to 45% narrower than by G₀W₀ in our tests."], "caution": "Some of these results are doubtful; see the notes after them.", "values": {"electron_mass_mₑ": 2.0, "electron_masses_by_direction_mₑ": {"at 7° from the normal to the bc plane": 0.82, "at 10° from [01−1]": 5.6, "at 15° from [011]": 9.8}, "electron_density_of_states_mass_mₑ": 4.0, "effective_density_of_conduction_states_at_300_K_per_cm3": 2e+20, "conduction_bottom_at": "near k = (0, 0.25, −0.5)", "distance_to_the_next_conduction_band_eV": 0.02, "hole_mass_mₑ": 6.5, "hole_masses_by_direction_mₑ": {"along b": 2.4, "at 3° from a": 26, "normal to the ab plane": "over 50"}, "hole_density_of_states_mass_mₑ": 7.8, "effective_density_of_valence_states_at_300_K_per_cm3": 5.4e+20, "valence_top_at": "zone-boundary point k = (0.5, 0, 0)", "distance_to_the_next_valence_band_eV": 0.03}, "structure": {"cell": {"a": 6.987, "b": 9.691, "c": 10.469, "alpha": 115.78, "beta": 102.02, "gamma": 92.23}, "sites": [["C", "2i", 0.0357, 0.4232, 0.2792], ["C", "2i", 0.0566, 0.5279, 0.8382], ["C", "2i", 0.0574, 0.7343, 0.7427], ["C", "2i", 0.2094, 0.957, 0.3454], ["C", "2i", 0.2286, 0.917, 0.4727], ["C", "2i", 0.2612, 0.8728, 0.0911], ["C", "2i", 0.2838, 0.549, 0.8837], ["C", "2i", 0.2853, 0.7671, 0.7844], ["C", "2i", 0.3004, 0.8458, 0.2266], ["C", "2i", 0.3526, 0.4874, 0.6298], ["C", "2i", 0.3818, 0.4516, 0.7611], ["C", "2i", 0.3842, 0.6598, 0.6674], ["H", "2i", 0.0045, 0.4049, 0.7992], ["H", "2i", 0.0016, 0.5904, 0.9357], ["H", "2i", 0.0026, 0.8273, 0.8257], ["H", "2i", 0.0055, 0.7452, 0.6416], ["H", "2i", 0.0325, 0.513, 0.3871], ["H", "2i", 0.0531, 0.9544, 0.2978], ["H", "2i", 0.1022, 0.8525, 0.0412], ["H", "2i", 0.1362, 0.807, 0.4384], ["H", "2i", 0.1923, 0.4184, 0.2805], ["H", "2i", 0.1842, 1.0055, 0.5652], ["H", "2i", 0.206, 0.434, 0.5572], ["H", "2i", 0.2404, 0.7264, 0.1958], ["H", "2i", 0.2814, 0.0758, 0.3846], ["H", "2i", 0.3145, 0.9925, 0.1182], ["H", "2i", 0.3264, 0.5149, 0.9713], ["H", "2i", 0.3276, 0.887, 0.8068], ["H", "2i", 0.3261, 0.3295, 0.7233], ["H", "2i", 0.3292, 0.6725, 0.5678], ["H", "2i", 0.3814, 0.9044, 0.5126], ["H", "2i", 0.46, 0.8579, 0.2704], ["H", "2i", 0.4559, 0.4294, 0.5655], ["H", "2i", 0.457, 0.2968, 0.295], ["H", "2i", 0.4596, 0.5325, 0.1897], ["P", "2i", 0.3835, 0.752, 0.9531], ["Se", "2i", 0.3026, 0.2, 0.9671]], "relaxed_in": "r²SCAN+rVV10", "starting_structure": "a measured one from the Crystallography Open Database"}, "ground_state": {"method": "r²SCAN+rVV10", "program": "dft", "energy_above_hull_meV_per_atom": 41, "magnetic_order": "none"}, "notes_on_the_results": {"notes": ["Holes, whose edge lies at the zone-boundary point k = (0.5, 0, 0): 2.37 mₑ along b, 26.1 at 3° from a and 320 normal to the ab plane, with a harmonic mean of 6.49. Their density-of-states mass, with all bands and valleys, is 7.78 mₑ. At the edge's own wavevector, the next band lies 0.17 eV lower. Among the states within 0.1 eV of the edge, that vertical distance falls to about 0.03 eV."], "on_the_method": {"known_error": "We have no test on crystals of molecules or on bands as narrow as its holes', whose masses depend strongly on the functional, and whose real carriers often hop as small polarons."}}, "run_times": {"this_property": ["r²SCAN+rVV10 single point with band energies, 7 runs (74 atoms, 24 k-points): from 17 s (bands at 41 k-points) to 80 s (bands at 298 k-points) on 16 vCPUs (Intel Xeon), summing to 5.3 min.", "BoltzTraP2, band interpolation and Boltzmann transport (74 atoms, 7 bands, 616 irreducible k-points): 27 s on 4 vCPUs (AMD EPYC).", "Together these used 87 vCPU-minutes."]}}